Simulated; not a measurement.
{"formula": "MnSeO4", "space_group": "Cmcm", "property": "core-level shift in X-ray photoemission", "of": {"line": "Se 3d", "reference": "2H-NbSe₂, in space group 194"}, "method": {"name": "r²SCAN without a U or spin–orbit coupling, with a core electron taken out of one atom in a supercell of 48 atoms, and the valence electrons relaxed (ΔSCF). Our own script subtracts the reference crystal's result", "program": "VASP 6.6.1, with our DFT code and pydefect 0.10.1 for a charged supercell's images", "known_error": "Our only tests on magnets were ten lines of Fe, Co, Ni, NiO, Co₃Sn₂S₂, CuBi₂O₄ and VN (to which r²SCAN gives moments), of which divalent Cu's lay 1.5 eV below the measured one, and the others from 0.7 below to 0.4 above, while in ionic oxides without moments most lines were about 1 eV too high."}, "notes": ["The hole leaves the supercell charged. The screening part includes a correction of +0.70 eV for its periodic images, with the electrons' permittivity of 3.3 to 3.6 that our DFT code gives in PBEsol+U.", "Where Se is bonded to oxygen or fluorine, as here, its line is less sure than usual. In our tests on oxides, a second code's shifts differed from VASP's by 0.3 to 0.5 eV.", "Counted from the valence band's top, as the known error's measurements of such crystals are too, a shift tells as much of that top as of the atom's charge. Counted from the Fermi level, as most spectra are, the line would lie higher by up to that top's real distance from the conduction band. The top is r²SCAN's, whose error differs between kinds of state, so a small shift between two crystals with unlike tops may be the functional's.", "A positive shift is a higher binding energy than the reference's. The initial-state part is from the level's depth in the ground state, and the screening part is positive where the hole is screened less well than in the reference. Satellites, vibrations and surfaces are left out.", "The level's depth is from the crystal's own cell, and the screening part from two runs of the supercell with the same settings, with the hole and without. There the hole's atom is a species of its own, and the others may have softer PAW files.", "The reference was calculated at its measured structure.", "The remaining notes are on the crystal's structure and ground state.", "In our tests on oxides of divalent Mn or Ni, the gap in r²SCAN with a U was mostly too narrow, by up to 1.8 eV.", "r²SCAN+U can choose the wrong magnetic order, or give one to a crystal that really has none."], "values": {"binding_energy_from_the_valence_band_top_eV": 58.72, "binding_energy_shift_eV": 5.62, "initial_state_part_eV": 4.18, "screening_part_eV": 1.44, "counted_from": "the valence band's top", "reference_counted_from": "the Fermi level"}, "structure": {"cell": {"a": 5.565, "b": 8.361, "c": 6.816}, "sites": [["Mn", "4a", 0, 0, 0], ["Se", "4c", 0, 0.3539, 0.25], ["O", "8f", 0, 0.2485, 0.0489], ["O", "8g", 0.2436, 0.4706, 0.25]], "relaxed_in": "r²SCAN+U (U = 1.7 eV on Mn)", "starting_structure": "a calculated one from the Materials Project"}, "ground_state": {"method": "r²SCAN+U", "program": "our DFT code", "energy_above_hull_meV_per_atom": 60, "magnetic_order": "antiferromagnetic"}, "repeats": [{"of": "a core-hole calculation", "report": ["Binding energies of Se 3d5/2 by our DFT code in r²SCAN, with a hole in the same supercell and on the same scale: Se 58.93 eV. Their zero is corrected by VASP's finer mesh of k-points, so this doesn't check where that lies. Less VASP's initial-state estimate, they leave a mean screening shift of +1.65 eV. Whether the crystal is treated as a metal is taken from VASP, and our DFT code's run isn't checked for keeping the moments that it was started with.", "The second screening shift is our DFT code's whole shift less VASP's initial-state estimate, so it includes any difference between the codes' ground-state levels."], "run_times": {"this_calculation": ["Our DFT code, r²SCAN ΔSCF core-level binding energy from a ground state and a spin-polarised core-hole run (54 atoms, 3×3×3 k-mesh): 23 min on 16 vCPUs (Intel Xeon)."]}}], "notes_on_the_results": {"notes": ["The spins were started in the crystal's antiferromagnetic order, but without its U. The reference, 2H-NbSe₂, is calculated with no moments allowed, so any shift includes what the moments themselves do."]}, "run_times": {"this_property": ["Our DFT code, PBEsol+U DFPT permittivity and Born charges with their ground state (12 atoms, 144 k-points, further k-points of its own for the field's response, spin-polarised): 41 s on 16 vCPUs (AMD EPYC).", "pydefect, image-charge correction: 1 s on 4 vCPUs (AMD EPYC).", "Its runs, timed or not, include those on its reference."]}}